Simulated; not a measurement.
{"formula": "HoMnSi", "space_group": "Pnma", "property": "relaxed structure and formation energy", "method": {"name": "r²SCAN", "program": "our DFT code", "known_error": "On magnetic metals in our tests, it missed measured formation enthalpies by 0.08 eV per atom and volumes by 2% on average. Its competing phases and elements may have used one too. Put on one zero, their energies agreed within 0.13 meV per atom in nine of ten, but about one magnetic run in fifty ended in another state."}, "notes": ["A learned potential took the relaxation's first steps, and DFT finished it. No distortion of lower symmetry was looked for, except any that an order of spins or orbitals brings, so the crystal may be unstable against one.", "The hull is built from a list of measured and predicted phases of these elements, in the same method. Most of those were relaxed by a learned potential and then loosely by DFT, which in a few left the potential's cell as it was.", "The states at the Fermi level are averaged over about 0.1 eV.", "Ho is calculated as trivalent, with its 4f electrons held in the core, so their moment and levels are left out. Its PAW file is pslibrary's, regenerated with an added f projector that was set by agreement with VASP.", "Holding 4f in the core leaves false steps in formation energy from one lanthanide to the next. The energy above the hull mostly cancels these steps. A frozen 4f shell overstates the lanthanides' contraction. In our r²SCAN tests against measured cells, insulators' volumes were typically 2% too large with Pr or Nd and 1 to 2% too small with Dy to Tm, against 0.5% too large with Y, La or Lu.", "r²SCAN can give a metal moments that are too large, or that the real one lacks, and can choose the wrong order.", "r²SCAN's large moments on Mn made several metals' volumes over 5% too large in our tests."], "caution": "Some of these results are doubtful; see the notes after them.", "values": {"formation_energy_eV_per_atom": -0.673, "energy_above_hull_meV_per_atom": 0, "band_gap_eV": 0.0, "states_at_fermi_level_per_eV_per_atom": 0.75, "unenhanced_sommerfeld_coefficient_mJ_per_K2_per_mol_of_atoms": 1.77, "density_g_per_cm3": 7.33, "volume_Å3_per_atom": 18.73, "magnetic_order_without_4f_moments": "antiferromagnetic", "kind_of_order_is_decided_in_this_method": true, "net_moment_without_4f_moments_μB_per_formula_unit": 0.0, "dimensions_of_bonding": 3, "is_polar": false, "nearest_neighbours_Å": {"Mn–Si": 2.54, "Ho–Si": 2.95}, "neighbours": {"Ho": "5 Si (2 at 2.95, 2 at 2.96 and 1 at 2.97 Å), 6 Mn at 3.08 to 3.25 Å and 4 Ho (2 at 3.57 and 2 at 3.62 Å)", "Mn": "4 Si (2 at 2.54, 1 at 2.57 and 1 at 2.72 Å), 2 Mn at 3.04 Å and 6 Ho at 3.08 to 3.25 Å", "Si": "4 Mn (2 at 2.54, 1 at 2.57 and 1 at 2.72 Å) and 5 Ho (2 at 2.95, 2 at 2.96 and 1 at 2.97 Å)"}, "lowest_mixture_of_other_formulas": [{"formula": "Ho3Mn2Si3", "space_group": "Cmcm", "share_of_atoms": 0.889, "formation_energy_eV_per_atom": -0.751, "structure_is_by_analogy": true}, {"formula": "Mn", "share_of_atoms": 0.111}], "energy_above_that_mixture_meV_per_atom": -6}, "structure": {"cell": {"a": 6.927, "b": 4.102, "c": 7.91}, "sites": [["Ho", "4c", 0.0179, 0.25, 0.1842], ["Mn", "4c", 0.1455, 0.25, 0.5628], ["Si", "4c", 0.2786, 0.25, 0.8857]], "relaxed_in": "r²SCAN", "before_relaxation": {"source": "a calculated one from the Materials Project", "space_group": "Pnma", "cell": {"a": 6.948, "b": 4.079, "c": 7.587}, "sites": [["Ho", "4c", 0.0115, 0.25, 0.1847], ["Mn", "4c", 0.1378, 0.25, 0.5574], ["Si", "4c", 0.287, 0.25, 0.8875]]}}, "measured": ["The measured ordered moment of its Mn atoms is 2.67 μB, at 2 K, by neutron diffraction (Venturini et al., Journal of Alloys and Compounds, 1997). The order that was measured isn't listed here, so this moment says nothing for or against the calculated order.", "An ordered moment that is measured by neutrons includes the orbital part, and in an antiferromagnet is lowered by zero-point fluctuations of the spins, while a calculated one is the spin within a sphere."], "notes_on_the_results": {"notes": ["The formation energy is relative to hcp Ho (taken without spin, though weak 5d moments would lower it by about 20 meV per atom), antiferromagnetic δ-Mn (lower in r²SCAN than its usual form) and diamond Si.", "Learned potentials relaxed some other structures of this formula and put them higher, and DFT didn't calculate them, so one may still be lower. The nearest is in space group P4/nmm, and is estimated to lie about 40 meV per atom higher.", "The relaxed crystal is itself among the listed phases, one from the Materials Project, and the Materials Project or the COD lists a sample in its space group."]}, "run_times": {"relaxation_and_ground_state": ["The learned potential PET-OMat, first guess at the structure, which DFT may not use (12 atoms): 7 s on 4 vCPUs (AMD EPYC).", "Our DFT code, r²SCAN single point (12 atoms, 54 k-points, spin-polarised): 21 s on 4 vCPUs (AMD EPYC).", "Our DFT code, r²SCAN single point, 17 runs (spin-polarised): from 10 s (12 atoms, 192 k-points, light settings) to 39 s (24 atoms, 5×5×5 k-mesh, light settings) on 16 vCPUs, summing to 5.3 min.", "Our DFT code, r²SCAN relaxation, 4 runs (12 atoms, spin-polarised): from 18 s (168 k-points, 4 steps) to 35 s (168 k-points, 6 steps) on 16 vCPUs (AMD EPYC), summing to 2.0 min.", "Our DFT code, r²SCAN single point with band energies (12 atoms, 400 k-points, bands at 184 k-points, spin-polarised): 58 s on 16 vCPUs (AMD EPYC).", "Together these used 2.3 vCPU-hours."]}}